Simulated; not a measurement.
{"material": "amorphous B₀.₆Si₀.₄N₁.₁₃ on 3C-SiC", "family": "amorphous insulators on silicon, germanium and other cubic channels", "design": {"channel": "3C-SiC", "host": "B", "guest": "Si", "share": 0.4, "nitrogen": 1}, "what": "one periodic stack of amorphous B₀.₆Si₀.₄N₁.₁₃ and 3C-SiC(001), with two interfaces", "formula": "B35C60N79Si93", "method": "A stack is periodic, with two abrupt interfaces on 3C-SiC(001), and has no native oxide, interlayer, hydrogen or fixed charge. Both of the channel's faces end in Si. The insulator has just enough extra anions to take the electrons of the faces' cut bonds. The insulator was melted and quenched between the faces by the learned potential PET-MAD, with every mass set to 25 u, under restraints that keep the channel whole, its back bonds free of anions, the anions apart and the film unpolarised. Then r²SCAN relaxed it for up to about eight steps at one k-point, with the channel's inner planes held, and lined up the two sides by the potentials at their atoms. The insulator's edges are medians over 4 cells of the glass alone, which PET-MAD quenched and r²SCAN relaxed. They are from PBE0 with 1/ε∞ of exact exchange, in one snapshot of PET-MAD's zero-point and 300 K vibrations. The channel's edges are HSE06's at r²SCAN's lattice, with the valence edge raised as spin–orbit coupling raises r²SCAN's. The code is our DFT code, but for the channel's lattice and spin–orbit shift and the glass's ε∞, which are VASP's.", "check_against_measurements": {"summary": "This method failed its check, against internal photoemission from one group on 12 channels and photoemission from seven groups on silicon. Between channels, a change in the insulator's conduction edge over the channel's valence edge was 0.68 eV off (root mean square), where 0.5 was allowed and predicting no change gives 0.70. A change of insulator was 0.69 eV off for electrons, against 0.64, and 0.87 for holes, against 0.92. Without silica, both were about twice as far off as predicting no change. Against internal photoemission, the conduction edges of insulators other than silica lay 0.5 eV too low on silicon, on average, and 0.5 eV too high on germanium. Barriers for holes were 0.7 eV too high on average, and Al₂O₃'s and HfO₂'s on silicon 0.9 to 2.3 eV too high. Nine of the alloy channels weren't compared, SiGe among them. The channel's gap, which the barrier for electrons subtracts, is unchecked, as are the density, the permittivity and the bonds.", "properties": {}}, "caveats": ["The potential feels no long-range field, and it sets where the ions near the interface end up, and so the interface's dipole. Melting eight pairs again in r²SCAN moved their mean barriers by up to 0.7 eV, and the standard errors leave that out.", "A stack has a gap if r²SCAN gives it over 0.3 eV at its one k-point. The others are averaged in, and the mean is unsound if they are the majority.", "By our own rule, a cell is partly crystallised if its cations' strongest Bragg peak is over half a perfect crystal's. Glassy ones have 0.15 to 0.4 of it, and some lie between.", "The hybrid's gaps of these glasses can miss those of real films by about 2 eV either way. Silica's is 9.9 eV against a measured 8.9 (Afanas'ev and Stesmans, 2000)."], "this_stack": {"electron_barrier_ev": 3.351, "hole_barrier_ev": -0.675, "r2scan_gap_at_one_k_point_ev": 0.059}, "mean_of_all_stacks": {"electron_barrier_ev": 2.772, "hole_barrier_ev": -0.095, "percent_with_a_gap": 60.0}, "partly_crystallised": false, "strongest_bragg_peak_of_the_cations": 0.17, "mean_atom_of_the_channel_faces": {"bonds_to_insulator_anions": 1.95, "bonds_to_insulator_cations": 0.05, "bonds_along_the_face": 0.0, "share_with_under_four_bonds": 0.05}, "largest_force_left_ev_angstrom": 0.161, "quench_ps": 13.8, "structure_from_learned_potential": {"lattice_angstrom": [[8.708, 4.354, 0.0], [-4.354, 8.708, 0.0], [0.0, 0.0, 32.53]], "sites_fractional": [["Si", 0.0057, 0.0036, 0.399], ["Si", 0.3034, 0.1025, 0.4008], ["Si", 0.1968, 0.4019, 0.4011], ["Si", 0.4968, 0.5001, 0.4016], ["Si", 0.4061, 0.8033, 0.3995], ["Si", 0.6934, 0.902, 0.4004], ["Si", 0.609, 0.1962, 0.4035], ["Si", 0.906, 0.2997, 0.4052], ["Si", 0.7847, 0.6005, 0.4061], ["Si", 0.0826, 0.6978, 0.4015], ["C", 0.2503, 0.252, 0.369], ["C", 0.3494, 0.9508, 0.3672], ["C", 0.4491, 0.6503, 0.3678], ["C", 0.5533, 0.3484, 0.3707], ["C", 0.653, 0.0513, 0.3674], ["C", 0.7436, 0.7486, 0.3695], ["C", 0.8454, 0.4504, 0.3724], ["C", 0.9561, 0.1548, 0.3685], ["C", 0.046, 0.849, 0.3679], ["C", 0.1426, 0.5517, 0.3687], ["Si", 0.1028, 0.2012, 0.3341], ["Si", 0.1993, 0.8994, 0.334], ["Si", 0.2967, 0.601, 0.3346], ["Si", 0.4024, 0.2999, 0.3352], ["Si", 0.5013, 0.0005, 0.334], ["Si", 0.5982, 0.6999, 0.3341], ["Si", 0.7004, 0.3998, 0.3357], ["Si", 0.8029, 0.1019, 0.3345], ["Si", 0.8953, 0.7983, 0.3345], ["Si", 0.9943, 0.4994, 0.3353], ["C", 0.15, 0.05, 0.3012], ["C", 0.45, 0.15, 0.3012], ["C", 0.35, 0.45, 0.3012], ["C", 0.65, 0.55, 0.3012], ["C", 0.55, 0.85, 0.3012], ["C", 0.85, 0.95, 0.3012], ["C", 0.75, 0.25, 0.3012], ["C", 0.05, 0.35, 0.3012], ["C", 0.95, 0.65, 0.3012], ["C", 0.25, 0.75, 0.3012], ["Si", 0.0, 0.0, 0.2677], ["Si", 0.3, 0.1, 0.2677], ["Si", 0.2, 0.4, 0.2677], ["Si", 0.5, 0.5, 0.2677], ["Si", 0.4, 0.8, 0.2677], ["Si", 0.7, 0.9, 0.2677], ["Si", 0.6, 0.2, 0.2677], ["Si", 0.9, 0.3, 0.2677], ["Si", 0.8, 0.6, 0.2677], ["Si", 0.1, 0.7, 0.2677], ["C", 0.25, 0.25, 0.2342], ["C", 0.35, 0.95, 0.2342], ["C", 0.45, 0.65, 0.2342], ["C", 0.55, 0.35, 0.2342], ["C", 0.65, 0.05, 0.2342], ["C", 0.75, 0.75, 0.2342], ["C", 0.85, 0.45, 0.2342], ["C", 0.95, 0.15, 0.2342], ["C", 0.05, 0.85, 0.2342], ["C", 0.15, 0.55, 0.2342], ["Si", 0.1, 0.2, 0.2008], ["Si", 0.2, 0.9, 0.2008], ["Si", 0.3, 0.6, 0.2008], ["Si", 0.4, 0.3, 0.2008], ["Si", 0.5, 1.0, 0.2008], ["Si", 0.6, 0.7, 0.2008], ["Si", 0.7, 0.4, 0.2008], ["Si", 0.8, 0.1, 0.2008], ["Si", 0.9, 0.8, 0.2008], ["Si", 1.0, 0.5, 0.2008], ["C", 0.15, 0.05, 0.1673], ["C", 0.45, 0.15, 0.1673], ["C", 0.35, 0.45, 0.1673], ["C", 0.65, 0.55, 0.1673], ["C", 0.55, 0.85, 0.1673], ["C", 0.85, 0.95, 0.1673], ["C", 0.75, 0.25, 0.1673], ["C", 0.05, 0.35, 0.1673], ["C", 0.95, 0.65, 0.1673], ["C", 0.25, 0.75, 0.1673], ["Si", 0.0, 0.0, 0.1338], ["Si", 0.3, 0.1, 0.1338], ["Si", 0.2, 0.4, 0.1338], ["Si", 0.5, 0.5, 0.1338], ["Si", 0.4, 0.8, 0.1338], ["Si", 0.7, 0.9, 0.1338], ["Si", 0.6, 0.2, 0.1338], ["Si", 0.9, 0.3, 0.1338], ["Si", 0.8, 0.6, 0.1338], ["Si", 0.1, 0.7, 0.1338], ["C", 0.25, 0.25, 0.1004], ["C", 0.35, 0.95, 0.1004], ["C", 0.45, 0.65, 0.1004], ["C", 0.55, 0.35, 0.1004], ["C", 0.65, 0.05, 0.1004], ["C", 0.75, 0.75, 0.1004], ["C", 0.85, 0.45, 0.1004], ["C", 0.95, 0.15, 0.1004], ["C", 0.05, 0.85, 0.1004], ["C", 0.15, 0.55, 0.1004], ["Si", 0.1017, 0.1974, 0.0685], ["Si", 0.2009, 0.8965, 0.0682], ["Si", 0.2989, 0.5992, 0.0668], ["Si", 0.3989, 0.3052, 0.0666], ["Si", 0.4993, 0.007, 0.0671], ["Si", 0.6025, 0.6992, 0.0667], ["Si", 0.6999, 0.4002, 0.0656], ["Si", 0.7976, 0.1024, 0.0683], ["Si", 0.9014, 0.7931, 0.0685], ["Si", 0.0005, 0.4958, 0.0679], ["C", 0.1527, 0.0454, 0.0364], ["C", 0.4511, 0.1582, 0.0324], ["C", 0.3482, 0.4539, 0.0309], ["C", 0.6513, 0.5563, 0.0295], ["C", 0.5488, 0.8542, 0.0327], ["C", 0.8536, 0.9502, 0.0373], ["C", 0.7467, 0.2431, 0.0311], ["C", 0.0521, 0.3441, 0.036], ["C", 0.9474, 0.644, 0.0348], ["C", 0.2495, 0.7492, 0.0334], ["Si", 0.0053, 0.9935, 0.004], ["Si", 0.2979, 0.1023, 0.0032], ["Si", 0.1926, 0.397, 0.9998], ["Si", 0.4949, 0.5164, 0.9968], ["Si", 0.3944, 0.8063, 0.0], ["Si", 0.7071, 0.9025, 0.0078], ["Si", 0.5897, 0.224, 0.9958], ["Si", 0.9097, 0.2811, 0.0023], ["Si", 0.8163, 0.5725, 0.9967], ["Si", 0.0965, 0.6945, 0.0019], ["Si", 0.301, 0.9265, 0.5356], ["Si", 0.3608, 0.2089, 0.8632], ["B", 0.6799, 0.0129, 0.9335], ["N", 0.6034, 0.5512, 0.6377], ["Si", 0.837, 0.9668, 0.8589], ["N", 0.9391, 0.9099, 0.5757], ["N", 0.5464, 0.3219, 0.5323], ["N", 0.9135, 0.1051, 0.4949], ["N", 0.4614, 0.2492, 0.7505], ["B", 0.9253, 0.0389, 0.7151], ["N", 0.2711, 0.1075, 0.6291], ["Si", 0.623, 0.918, 0.8043], ["Si", 0.784, 0.8622, 0.5893], ["Si", 0.0822, 0.3338, 0.5568], ["N", 0.4214, 0.1974, 0.8155], ["N", 0.2771, 0.8678, 0.6577], ["N", 0.8471, 0.2777, 0.6534], ["N", 0.4203, 0.0518, 0.8945], ["Si", 0.6223, 0.5793, 0.5854], ["N", 0.4547, 0.5671, 0.565], ["N", 0.2492, 0.7472, 0.4303], ["B", 0.556, 0.3747, 0.9235], ["B", 0.7726, 0.6838, 0.5279], ["B", 0.7016, 0.5909, 0.6657], ["N", 0.4118, 0.0434, 0.561], ["B", 0.5874, 0.5476, 0.8898], ["N", 0.6295, 0.5558, 0.4346], ["B", 0.0689, 0.4226, 0.4754], ["N", 0.3201, 0.7962, 0.9057], ["N", 0.2655, 0.7421, 0.5376], ["Si", 0.9799, 0.5078, 0.9418], ["Si", 0.7817, 0.8155, 0.6887], ["Si", 0.5605, 0.0513, 0.5898], ["N", 0.4899, 0.6454, 0.8886], ["N", 0.6273, 0.1341, 0.7047], ["N", 0.5694, 0.3489, 0.6817], ["Si", 0.3927, 0.7555, 0.8565], ["N", 0.0595, 0.8326, 0.4869], ["N", 0.4427, 0.6682, 0.9681], ["N", 0.7479, 0.9075, 0.9578], ["N", 0.9792, 0.0858, 0.8605], ["N", 0.0349, 0.4743, 0.5864], ["N", 0.7843, 0.9075, 0.814], ["N", 0.9044, 0.9109, 0.711], ["N", 0.5075, 0.8855, 0.8424], ["B", 0.5439, 0.9786, 0.8748], ["B", 0.0651, 0.1764, 0.8363], ["N", 0.932, 0.6334, 0.5354], ["N", 0.671, 0.179, 0.6092], ["B", 0.5404, 0.2556, 0.7137], ["N", 0.9499, 0.1793, 0.72], ["N", 0.1547, 0.5464, 0.4866], ["B", 0.9104, 0.5238, 0.5635], ["N", 0.3429, 0.9455, 0.4845], ["Si", 0.4209, 0.3857, 0.5664], ["B", 0.6285, 0.2142, 0.5118], ["B", 0.8308, 0.0928, 0.4579], ["N", 0.4978, 0.9775, 0.6353], ["B", 0.9669, 0.2567, 0.6777], ["Si", 0.4911, 0.0063, 0.462], ["N", 0.0334, 0.8433, 0.9768], ["B", 0.6044, 0.9073, 0.6572], ["N", 0.7362, 0.875, 0.6398], ["B", 0.5217, 0.4229, 0.6455], ["N", 0.5513, 0.0101, 0.7671], ["Si", 0.6787, 0.223, 0.6613], ["N", 0.5467, 0.375, 0.9696], ["N", 0.342, 0.4633, 0.4276], ["B", 0.1118, 0.1526, 0.9534], ["B", 0.687, 0.9442, 0.5175], ["Si", 0.1969, 0.8987, 0.4595], ["B", 0.4808, 0.1363, 0.7783], ["N", 0.3019, 0.697, 0.8187], ["N", 0.144, 0.0469, 0.9225], ["B", 0.2128, 0.7561, 0.6498], ["N", 0.1491, 0.6381, 0.6411], ["N", 0.0422, 0.211, 0.7958], ["B", 0.6955, 0.415, 0.5292], ["B", 0.4907, 0.157, 0.9209], ["N", 0.777, 0.4399, 0.573], ["B", 0.3224, 0.5703, 0.8051], ["N", 0.2549, 0.305, 0.5608], ["N", 0.4462, 0.3569, 0.616], ["N", 0.6152, 0.8782, 0.7019], ["N", 0.6219, 0.0622, 0.4933], ["N", 0.7232, 0.708, 0.572], ["Si", 0.0961, 0.6864, 0.5178], ["B", 0.4163, 0.6965, 0.9245], ["Si", 0.2722, 0.1359, 0.5761], ["N", 0.5443, 0.8689, 0.4296], ["B", 0.3935, 0.6468, 0.5319], ["Si", 0.8998, 0.8158, 0.942], ["N", 0.7906, 0.6434, 0.6907], ["B", 0.8928, 0.2511, 0.505], ["N", 0.8516, 0.9573, 0.4323], ["N", 0.0383, 0.4332, 0.9], ["N", 0.5935, 0.1179, 0.952], ["N", 0.4449, 0.6238, 0.4895], ["N", 0.4521, 0.2844, 0.9043], ["N", 0.8641, 0.6476, 0.9479], ["Si", 0.2949, 0.9554, 0.9242], ["B", 0.1888, 0.1947, 0.6502], ["Si", 0.8222, 0.272, 0.5986], ["N", 0.6595, 0.4425, 0.9009], ["N", 0.1649, 0.0342, 0.5471], ["N", 0.6886, 0.5583, 0.5108], ["N", 0.2242, 0.2351, 0.9727], ["N", 0.9265, 0.6739, 0.4327], ["N", 0.3486, 0.4452, 0.7943], ["B", 0.3495, 0.9795, 0.6427], ["N", 0.0546, 0.3657, 0.4331], ["B", 0.1179, 0.3491, 0.8814], ["N", 0.4542, 0.1427, 0.4295], ["Si", 0.8944, 0.816, 0.4661], ["Si", 0.9883, 0.0416, 0.5483], ["B", 0.6022, 0.0041, 0.7232], ["Si", 0.3008, 0.5925, 0.4605], ["B", 0.4005, 0.3205, 0.7856], ["N", 0.6826, 0.0062, 0.8885], ["N", 0.1286, 0.5436, 0.973], ["N", 0.7619, 0.8181, 0.5007], ["N", 0.187, 0.2459, 0.8612], ["B", 0.0302, 0.0069, 0.8946], ["N", 0.0074, 0.3524, 0.5091], ["N", 0.756, 0.2893, 0.5104], ["N", 0.1557, 0.0333, 0.4278], ["B", 0.5896, 0.58, 0.4784], ["N", 0.1038, 0.2787, 0.6671], ["N", 0.3463, 0.9563, 0.9745], ["N", 0.9672, 0.2061, 0.5738], ["B", 0.0978, 0.5533, 0.6153], ["N", 0.6697, 0.9588, 0.5604], ["N", 0.9409, 0.8873, 0.8967], ["N", 0.7721, 0.2132, 0.4316], ["N", 0.9747, 0.1413, 0.9736], ["B", 0.9994, 0.2044, 0.7589], ["N", 0.8684, 0.4185, 0.974]]}, "structure_after_r2scan": {"lattice_angstrom": [[8.708, 4.354, 0.0], [-4.354, 8.708, 0.0], [0.0, 0.0, 32.53]], "sites_fractional": [["Si", 0.0075, 0.0029, 0.3992], ["Si", 0.3049, 0.1, 0.4007], ["Si", 0.1983, 0.4017, 0.4008], ["Si", 0.4998, 0.4998, 0.4007], ["Si", 0.4079, 0.8025, 0.3991], ["Si", 0.6943, 0.8998, 0.3993], ["Si", 0.6056, 0.1957, 0.4018], ["Si", 0.9059, 0.3003, 0.4047], ["Si", 0.7891, 0.6005, 0.4052], ["Si", 0.0868, 0.6974, 0.4014], ["C", 0.2512, 0.2507, 0.3686], ["C", 0.3506, 0.9496, 0.3665], ["C", 0.4509, 0.6503, 0.3671], ["C", 0.5523, 0.3483, 0.3692], ["C", 0.6518, 0.0496, 0.3664], ["C", 0.745, 0.7473, 0.3684], ["C", 0.8478, 0.4508, 0.3711], ["C", 0.9573, 0.1537, 0.3683], ["C", 0.0489, 0.8485, 0.3675], ["C", 0.1452, 0.5516, 0.368], ["Si", 0.103, 0.2007, 0.3344], ["Si", 0.2002, 0.8994, 0.3342], ["Si", 0.2981, 0.6013, 0.3347], ["Si", 0.4019, 0.2999, 0.3351], ["Si", 0.5013, 0.9997, 0.3339], ["Si", 0.5992, 0.6998, 0.3339], ["Si", 0.7012, 0.3999, 0.3357], ["Si", 0.803, 0.1016, 0.3348], ["Si", 0.8971, 0.7984, 0.3348], ["Si", 0.996, 0.4998, 0.3354], ["C", 0.15, 0.05, 0.3012], ["C", 0.45, 0.15, 0.3012], ["C", 0.35, 0.45, 0.3012], ["C", 0.65, 0.55, 0.3012], ["C", 0.55, 0.85, 0.3012], ["C", 0.85, 0.95, 0.3012], ["C", 0.75, 0.25, 0.3012], ["C", 0.05, 0.35, 0.3012], ["C", 0.95, 0.65, 0.3012], ["C", 0.25, 0.75, 0.3012], ["Si", 0.0, 0.0, 0.2677], ["Si", 0.3, 0.1, 0.2677], ["Si", 0.2, 0.4, 0.2677], ["Si", 0.5, 0.5, 0.2677], ["Si", 0.4, 0.8, 0.2677], ["Si", 0.7, 0.9, 0.2677], ["Si", 0.6, 0.2, 0.2677], ["Si", 0.9, 0.3, 0.2677], ["Si", 0.8, 0.6, 0.2677], ["Si", 0.1, 0.7, 0.2677], ["C", 0.25, 0.25, 0.2342], ["C", 0.35, 0.95, 0.2342], ["C", 0.45, 0.65, 0.2342], ["C", 0.55, 0.35, 0.2342], ["C", 0.65, 0.05, 0.2342], ["C", 0.75, 0.75, 0.2342], ["C", 0.85, 0.45, 0.2342], ["C", 0.95, 0.15, 0.2342], ["C", 0.05, 0.85, 0.2342], ["C", 0.15, 0.55, 0.2342], ["Si", 0.1, 0.2, 0.2008], ["Si", 0.2, 0.9, 0.2008], ["Si", 0.3, 0.6, 0.2008], ["Si", 0.4, 0.3, 0.2008], ["Si", 0.5, 1.0, 0.2008], ["Si", 0.6, 0.7, 0.2008], ["Si", 0.7, 0.4, 0.2008], ["Si", 0.8, 0.1, 0.2008], ["Si", 0.9, 0.8, 0.2008], ["Si", 1.0, 0.5, 0.2008], ["C", 0.15, 0.05, 0.1673], ["C", 0.45, 0.15, 0.1673], ["C", 0.35, 0.45, 0.1673], ["C", 0.65, 0.55, 0.1673], ["C", 0.55, 0.85, 0.1673], ["C", 0.85, 0.95, 0.1673], ["C", 0.75, 0.25, 0.1673], ["C", 0.05, 0.35, 0.1673], ["C", 0.95, 0.65, 0.1673], ["C", 0.25, 0.75, 0.1673], ["Si", 0.0, 0.0, 0.1338], ["Si", 0.3, 0.1, 0.1338], ["Si", 0.2, 0.4, 0.1338], ["Si", 0.5, 0.5, 0.1338], ["Si", 0.4, 0.8, 0.1338], ["Si", 0.7, 0.9, 0.1338], ["Si", 0.6, 0.2, 0.1338], ["Si", 0.9, 0.3, 0.1338], ["Si", 0.8, 0.6, 0.1338], ["Si", 0.1, 0.7, 0.1338], ["C", 0.25, 0.25, 0.1004], ["C", 0.35, 0.95, 0.1004], ["C", 0.45, 0.65, 0.1004], ["C", 0.55, 0.35, 0.1004], ["C", 0.65, 0.05, 0.1004], ["C", 0.75, 0.75, 0.1004], ["C", 0.85, 0.45, 0.1004], ["C", 0.95, 0.15, 0.1004], ["C", 0.05, 0.85, 0.1004], ["C", 0.15, 0.55, 0.1004], ["Si", 0.1014, 0.1982, 0.0681], ["Si", 0.2005, 0.8973, 0.0677], ["Si", 0.2987, 0.5998, 0.0664], ["Si", 0.399, 0.3051, 0.0662], ["Si", 0.4993, 0.0062, 0.0667], ["Si", 0.6022, 0.6999, 0.0663], ["Si", 0.6999, 0.4004, 0.0651], ["Si", 0.7976, 0.102, 0.0679], ["Si", 0.901, 0.7947, 0.0679], ["Si", 0.0002, 0.4967, 0.0674], ["C", 0.1524, 0.046, 0.0359], ["C", 0.4508, 0.1578, 0.0322], ["C", 0.3481, 0.4542, 0.0309], ["C", 0.6506, 0.5564, 0.0295], ["C", 0.5479, 0.8535, 0.0327], ["C", 0.8537, 0.9515, 0.0369], ["C", 0.7468, 0.2434, 0.031], ["C", 0.0516, 0.345, 0.0356], ["C", 0.9473, 0.6451, 0.0346], ["C", 0.249, 0.7498, 0.0332], ["Si", 0.0045, 0.9949, 0.0032], ["Si", 0.2978, 0.1025, 0.0026], ["Si", 0.1928, 0.3976, 0.9992], ["Si", 0.4949, 0.5161, 0.9963], ["Si", 0.3945, 0.8063, 0.9996], ["Si", 0.7064, 0.9028, 0.0067], ["Si", 0.5896, 0.223, 0.9954], ["Si", 0.9088, 0.2825, 0.0017], ["Si", 0.8152, 0.5749, 0.9963], ["Si", 0.0958, 0.6955, 0.0012], ["Si", 0.3178, 0.9157, 0.5372], ["Si", 0.3635, 0.2102, 0.8623], ["B", 0.6815, 0.0156, 0.9323], ["N", 0.6177, 0.5426, 0.6378], ["Si", 0.8379, 0.9668, 0.8583], ["N", 0.9603, 0.8793, 0.5826], ["N", 0.561, 0.3124, 0.5317], ["N", 0.9283, 0.1108, 0.481], ["N", 0.4659, 0.2428, 0.7497], ["B", 0.9403, 0.0269, 0.7149], ["N", 0.2956, 0.1003, 0.6312], ["Si", 0.6237, 0.9126, 0.8042], ["Si", 0.7956, 0.8447, 0.5909], ["Si", 0.0977, 0.3207, 0.5567], ["N", 0.4229, 0.1917, 0.8148], ["N", 0.2927, 0.8574, 0.6576], ["N", 0.8617, 0.2737, 0.6545], ["N", 0.422, 0.0522, 0.8942], ["Si", 0.6373, 0.5674, 0.5857], ["N", 0.4706, 0.5567, 0.5639], ["N", 0.2552, 0.746, 0.4299], ["B", 0.5565, 0.3742, 0.9234], ["B", 0.783, 0.6733, 0.5267], ["B", 0.713, 0.5812, 0.6671], ["N", 0.433, 0.0312, 0.5616], ["B", 0.5886, 0.5488, 0.89], ["N", 0.6349, 0.5546, 0.4327], ["B", 0.0781, 0.4142, 0.4756], ["N", 0.3202, 0.7968, 0.9049], ["N", 0.2784, 0.7324, 0.536], ["Si", 0.9795, 0.5086, 0.9414], ["Si", 0.7959, 0.8035, 0.6904], ["Si", 0.5822, 0.0408, 0.5912], ["N", 0.4904, 0.6463, 0.8883], ["N", 0.6389, 0.1275, 0.7056], ["N", 0.5806, 0.3422, 0.682], ["Si", 0.3927, 0.7546, 0.8557], ["N", 0.0659, 0.8266, 0.4861], ["N", 0.4422, 0.6679, 0.9676], ["N", 0.7485, 0.9099, 0.9566], ["N", 0.9796, 0.087, 0.8604], ["N", 0.051, 0.4653, 0.5849], ["N", 0.7856, 0.9048, 0.8138], ["N", 0.924, 0.8983, 0.7101], ["N", 0.5063, 0.8857, 0.8422], ["B", 0.5442, 0.9788, 0.874], ["B", 0.0677, 0.1768, 0.8365], ["N", 0.9422, 0.6235, 0.5345], ["N", 0.6846, 0.1742, 0.6108], ["B", 0.5499, 0.2486, 0.7142], ["N", 0.9643, 0.1678, 0.7192], ["N", 0.1613, 0.541, 0.4855], ["B", 0.9241, 0.5153, 0.5632], ["N", 0.3477, 0.9449, 0.4853], ["Si", 0.4362, 0.3756, 0.5656], ["B", 0.6435, 0.2038, 0.5118], ["B", 0.8333, 0.0971, 0.4506], ["N", 0.5166, 0.9639, 0.6355], ["B", 0.983, 0.2479, 0.6781], ["Si", 0.4966, 0.004, 0.4627], ["N", 0.033, 0.8443, 0.9762], ["B", 0.6206, 0.8952, 0.6588], ["N", 0.7495, 0.8569, 0.6409], ["B", 0.5346, 0.4163, 0.6459], ["N", 0.5535, 0.0048, 0.7666], ["Si", 0.6938, 0.2168, 0.6631], ["N", 0.5452, 0.3741, 0.9693], ["N", 0.3454, 0.4626, 0.426], ["B", 0.1117, 0.1541, 0.9527], ["B", 0.7015, 0.9387, 0.5178], ["Si", 0.2018, 0.8978, 0.4603], ["B", 0.4835, 0.1299, 0.7779], ["N", 0.3049, 0.6928, 0.8178], ["N", 0.1437, 0.0478, 0.9222], ["B", 0.232, 0.7426, 0.6502], ["N", 0.1687, 0.6241, 0.641], ["N", 0.0514, 0.2063, 0.7955], ["B", 0.709, 0.4027, 0.5286], ["B", 0.4905, 0.1582, 0.9202], ["N", 0.7916, 0.4321, 0.5733], ["B", 0.3271, 0.5656, 0.8044], ["N", 0.2715, 0.2915, 0.5596], ["N", 0.4566, 0.3545, 0.6158], ["N", 0.6317, 0.871, 0.7036], ["N", 0.6291, 0.0538, 0.4938], ["N", 0.7314, 0.6983, 0.5703], ["Si", 0.1041, 0.6795, 0.5173], ["B", 0.4165, 0.6976, 0.9241], ["Si", 0.2985, 0.1279, 0.5785], ["N", 0.5459, 0.8675, 0.4286], ["B", 0.4062, 0.636, 0.5314], ["Si", 0.899, 0.8175, 0.9415], ["N", 0.8027, 0.6309, 0.6924], ["B", 0.9087, 0.2386, 0.5009], ["N", 0.8495, 0.9527, 0.4282], ["N", 0.0375, 0.4356, 0.8991], ["N", 0.5939, 0.1194, 0.951], ["N", 0.4547, 0.6143, 0.4888], ["N", 0.4539, 0.2859, 0.9034], ["N", 0.865, 0.6486, 0.9476], ["Si", 0.2961, 0.9563, 0.9238], ["B", 0.2108, 0.1861, 0.6524], ["Si", 0.8343, 0.2683, 0.6004], ["N", 0.66, 0.4446, 0.9016], ["N", 0.1849, 0.0197, 0.5534], ["N", 0.7026, 0.546, 0.5085], ["N", 0.2247, 0.2359, 0.9722], ["N", 0.9309, 0.6754, 0.4311], ["N", 0.3558, 0.4411, 0.7936], ["B", 0.369, 0.9673, 0.6437], ["N", 0.0557, 0.3664, 0.432], ["B", 0.1206, 0.3509, 0.8818], ["N", 0.4557, 0.1385, 0.4289], ["Si", 0.8998, 0.8182, 0.4654], ["Si", 0.0222, 0.0232, 0.5691], ["B", 0.6121, 0.9982, 0.7242], ["Si", 0.3077, 0.5894, 0.4606], ["B", 0.4055, 0.3153, 0.7847], ["N", 0.6827, 0.0083, 0.8874], ["N", 0.1286, 0.5443, 0.9724], ["N", 0.7694, 0.8117, 0.4999], ["N", 0.1891, 0.2482, 0.8614], ["B", 0.0298, 0.0075, 0.8945], ["N", 0.0249, 0.3369, 0.5087], ["N", 0.7728, 0.2763, 0.5109], ["N", 0.161, 0.028, 0.4267], ["B", 0.6, 0.5707, 0.4775], ["N", 0.1192, 0.2686, 0.6665], ["N", 0.3463, 0.9563, 0.974], ["N", 0.983, 0.1939, 0.5775], ["B", 0.1146, 0.5424, 0.6147], ["N", 0.6973, 0.9566, 0.5611], ["N", 0.9418, 0.8867, 0.896], ["N", 0.7641, 0.2162, 0.4271], ["N", 0.9742, 0.143, 0.9728], ["B", 0.0114, 0.1952, 0.7584], ["N", 0.8677, 0.4205, 0.9735]]}, "definitions": "The barrier for holes is the channel's valence edge less the insulator's, and that for electrons is the insulator's conduction edge less the channel's. By our own rule, the glass's valence edge passes over one filled level for every 20 anions, which in oxides usually puts it 0.2 to 0.7 eV under the highest, and with nitrogen can put it further. Its conduction edge passes over up to as many empty levels that are spread over fewer than ten atoms.", "run_times": ["r²SCAN and HSE06 on the channel's crystal in our DFT code (8 atoms): 9 s on 16 vCPUs (AMD EPYC).", "melt, quench and vibrations of the glass with PET-MAD, 6 runs (143 atoms): 1,501 to 4,120 s each on 4 vCPUs (AMD EPYC, Intel Xeon).", "r²SCAN relaxation of the glass in our DFT code, 4 runs (143 atoms): 183 to 341 s each on 16 vCPUs (Intel Xeon).", "levels of the glass in our DFT code, once with HSE06 and twice with dielectric-dependent PBE0, 4 runs (143 atoms): 163 to 369 s each on 16 vCPUs (AMD EPYC, Intel Xeon).", "r²SCAN relaxation of the glass in our DFT code, with no result, 2 runs: 175 to 1,071 s each on 16 vCPUs (AMD EPYC, Intel Xeon).", "melt and quench of the insulator on the channel with PET-MAD, 10 runs (267 atoms): 775 to 1,856 s each on 16 vCPUs (AMD EPYC, Intel Xeon).", "r²SCAN relaxation of the stack in our DFT code, 10 runs (267 atoms): 91 to 273 s each on 16 vCPUs (AMD EPYC, Intel Xeon)."]}